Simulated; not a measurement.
{"formula": "CaCu3P2", "space_group": "C2/m", "property": "orbital make-up of the electronic states", "method": {"name": "r²SCAN, with Löwdin's projections of the states", "program": "our DFT code", "known_error": "In our tests on 61 crystals, our DFT code and VASP agreed within 0.05 eV on a centre and 1 point on a share nine times in ten, but another choice of orbitals often changes a share by 10 to 60% of itself, and typically moves a centre by 0.1 eV, or by 0.3 for an early metal's d and 0.7 for a metal's p."}, "notes": ["Our DFT code projects the states on free atoms' orbitals, made orthogonal by Löwdin's method, and our own script averages over energy, so counts and shares are approximate.", "A shell's centre is the mean energy of the middle 80% of its filled states, over all its element's atoms, and its marks are the means around their 10% and 90% points. Its count includes its share of the bonds, so a formally empty shell has one too.", "Energies are from the Fermi level, and states are counted down to −12 eV, or −17 for P 3p. A shell may have gaps between its marks, so its centre is a mean and needn't be a level. Weight in a distant band can pull a mark far out, and the centre too.", "Densities of states are of both spins, and are converged to about 5%, except beside narrow peaks and in dips. Those at the Fermi level are averaged over about 0.1 eV, so beside a steep edge they take in its tail.", "The rest of the states lies in shells that aren't named, such as most elements' outer s, or in no orbital, as between the atoms. Most metals' empty p shells aren't projected on, so their neighbours' counts and shares take in part of that weight.", "The empty d shell of Ca is projected on for the shares, and not for the counts.", "The d shell of Ca is wide enough to take in part of the neighbours' states, so its weight at the Fermi level can be too high."], "values": {"filled_shells": {"Cu 3d": {"electrons_per_atom": 9.7, "centre_eV": -3.64, "lower_mark_eV": -5.1, "upper_mark_eV": -2.3}, "P 3p": {"electrons_per_atom": 4.4, "centre_eV": -4.35, "lower_mark_eV": -7.0, "upper_mark_eV": -1.2}}, "states_at_the_fermi_level_per_eV_per_atom": 0.17, "mean_states_per_eV_per_atom_in_ranges_from_the_fermi_level": {"−1.5 to 0 eV": 0.33, "−0.3 to 0 eV": 0.17, "0 to 0.3 eV": 0.2, "0 to 1.5 eV": 0.18}, "shares_at_the_fermi_level_percent": {"P 3p": 40, "Cu 3d": 21, "Ca 3d": 14, "the rest": 24}, "states_at_the_fermi_level_per_eV_per_atom_of_its_element": {"Ca 3d": 0.15, "Cu 3d": 0.072, "P 3p": 0.21}}, "structure": {"cell": {"a": 14.575, "b": 3.881, "c": 7.002, "beta": 114.66}, "sites": [["Ca", "4i", 0.1507, 0, 0.0667], ["Cu", "4i", 0.0457, 0, 0.3758], ["Cu", "4i", 0.3141, 0, 0.5624], ["Cu", "4i", 0.404, 0, 0.3248], ["P", "4i", 0.1917, 0, 0.6902], ["P", "4i", 0.4813, 0, 0.8231]], "relaxed_in": "r²SCAN", "starting_structure": "a calculated one from the Alexandria database"}, "ground_state": {"method": "r²SCAN", "program": "our DFT code", "energy_above_hull_meV_per_atom": 8, "magnetic_order": "none"}, "notes_on_the_results": {"notes": ["Within 1.5 eV of the Fermi level the density of states, per eV and atom and averaged over about 0.1 eV, is highest (0.62) at the lower end of that range. Within 1.5 eV of the Fermi level it is lowest (0.094) at +0.85 eV."]}, "run_times": {"this_property": ["Our DFT code, r²SCAN single point with density of states, 2 runs (12 atoms, 600 k-points, 3,564-point k-mesh for the density of states): 81 to 92 s each on 16 vCPUs (AMD EPYC).", "Of these, the runs added for the analysis of the shells (methods run: r²SCAN) used 22 vCPU-minutes.", "Of these, the runs added for the analysis of the Fermi level (methods run: r²SCAN) used 25 vCPU-minutes.", "A calculation may also rest on runs that weren't added for it."]}}